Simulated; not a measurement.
{"formula": "TiFe4Si3", "space_group": "P4/mmm", "property": "dielectric response", "method": {"name": "r²SCAN perturbation theory, at 0 K", "program": "dft", "known_error": "In our tests against measurements, in r²SCAN, electronic permittivities were typically 5% off (81 crystals)."}, "notes": ["The remaining notes are on the crystal's structure and ground state.", "In an intermetallic compound, boride, carbide or silicide of a transition metal, the gap in r²SCAN can be too wide as well as too narrow."], "caution": "Some of these results are doubtful; see the notes after them.", "values": {"static_permittivity": null, "electronic_permittivity": null, "ionic_permittivity": null, "refractive_index": null, "principal_refractive_indices": null, "birefringence": null, "reflectance_below_the_gap": null, "electronic_polarisability_Å3_per_formula_unit": null, "static_permittivity_tensor": null, "electronic_permittivity_tensor": null, "born_charges_e": null, "infrared_active_frequencies_cm-1": null, "permittivity_that_each_adds": null, "other_optical_frequencies_cm-1": null, "highest_polar_longitudinal_frequency_cm-1": null}, "structure": {"cell": {"a": 3.924, "c": 5.552}, "sites": [["Ti", "1a", 0, 0, 0], ["Fe", "4i", 0, 0.5, 0.2594], ["Si", "1b", 0, 0, 0.5], ["Si", "1c", 0.5, 0.5, 0], ["Si", "1d", 0.5, 0.5, 0.5]], "relaxed_in": "r²SCAN", "starting_structure": "a guess, made by putting other elements into another crystal's structure, and relaxing or resizing it with learned potentials"}, "ground_state": {"method": "r²SCAN", "program": "dft", "energy_above_hull_meV_per_atom": 0, "magnetic_order": "none"}, "notes_on_the_results": {"notes": ["The k-mesh may be coarse for the vibrations. It wasn't refined further, since a small error in their forces would change the static permittivity by under 4%.", "The numbers that follow are only as calculated, and are too unsure to count as results. In r²SCAN the least direct gap is only 0.19 eV, under our limit of 0.3 eV, below which the response to a field may not be converged.", "Electronic permittivity ε∞, with the ions held: 40.73 in the plane of a and b and 28.53 along c, with a mean of 36.66. Well below the gap and above the vibrations, the mean gives a refractive index of 6.055, and the birefringence is 1.041, with the lower index for a field along c. The least direct gap is only 0.19 eV in r²SCAN, whose gaps are usually too narrow, so the electronic permittivity and the figures that grow with it may be too large. In our tests r²SCAN's ε∞ was 7% above measurement in GaAs, but 29% in Cu₂O, whose band edge has d states.", "Born charges in e, as means over directions: Ti +5.56, Fe −4.74, Si1 +4.48, Si2 +4.05, Si3 +4.84.", "Static permittivity, with the ions free and the cell held: 62.7 in the plane of a and b and 51.7 along c, with a mean of 59.0. Of the 22.3 that the ions add to the mean permittivity, 12.3 comes from the vibration at 343 cm⁻¹ (kinetic energy 62% Si and 30% Fe) and 7.29 from that at 328 cm⁻¹ (36% Fe, 34% Si and 30% Ti). The lowest vibration that adds 0.1 or more is at 268 cm⁻¹ (58% Fe, 29% Si and 14% Ti), and adds 0.34. The polar vibrations' mean frequency, weighted by what each adds and taken over inverse squares, is 334 cm⁻¹.", "Optical vibrations at Γ, without the longitudinal shift, in cm⁻¹: 214 (×2), 259, 261*, 268* (×2), 293* (×2), 328*, 337 (×2), 341, 343* (×2), 348, 358*, 367* (×2), 404* (×2), 496*. Those marked * are infrared-active. The lowest optical vibration's kinetic energy is 100% Fe, and the highest one's 79% Si and 21% Ti. With the field that a long polar wave brings, the highest frequency in any direction is 507 cm⁻¹, and that vibration's kinetic energy is 86% Si."]}, "run_times": {"this_property": ["r²SCAN DFPT Γ-point phonons, permittivity and Born charges with their ground state (8 atoms, 490 k-points, 5,625-point k-mesh for the density and further k-points of its own for the field's response): 42 s on 16 vCPUs (AMD EPYC)."]}}